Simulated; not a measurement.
{"formula": "RbNp2S6", "space_group": "Immm", "property": "band gap", "method": {"name": "HSE06, without phonons or spin–orbit coupling", "program": "dft", "known_error": "In our tests HSE06 left no gap in two magnets that are measured to have one of about 1 eV or more."}, "notes": ["The calculation keeps the crystal's symmetry, so it could miss a gap that needs orbitals or charges to order, or atoms to pair.", "The remaining notes are on the crystal's structure and ground state.", "A partly filled 5f shell has several states in r²SCAN, and a calculation can end in one that is up to 0.1 eV per atom above the lowest, with another gap and another ranking of the magnetic orders.", "The ground state's moments on neptunium are the spins alone, without the orbital moments that spin–orbit coupling brings. The real moments on neptunium, and their order, may be quite different, or they may vanish.", "r²SCAN puts the filled 5f levels of neptunium too high and the empty ones too low, which can close a gap.", "r²SCAN+rVV10 can give a metal moments that are too large, or that the real one lacks, and can choose the wrong order."], "caution": "The crystal's structure or ground state is in some doubt; see the notes after the results.", "values": {"band_gap_eV": 0.0}, "structure": {"cell": {"a": 4.053, "b": 5.432, "c": 20.714}, "sites": [["Rb", "2a", 0, 0, 0], ["Np", "4j", 0.5, 0, 0.3137], ["S", "4i", 0, 0, 0.2224], ["S", "8l", 0, 0.192, 0.396]], "relaxed_in": "r²SCAN+rVV10", "starting_structure": "a calculated one from the Open Quantum Materials Database"}, "ground_state": {"method": "r²SCAN+rVV10", "program": "dft", "energy_above_hull_meV_per_atom": 0, "band_gap_eV": 0.0, "band_gap_with_spin_orbit_eV": 0.0, "magnetic_order": "antiferromagnetic"}, "notes_on_the_results": {"notes": ["The remaining notes are on the crystal's structure and ground state.", "In its magnetic order, a distortion shifts atoms by up to 0.04 Å, which is averaged out in the structure that is given.", "Spin–orbit coupling takes the ground state's density of states at the Fermi level from 0.49 to 0.39 per eV per atom."]}, "run_times": {"this_property": ["HSE06 single point with band energies, 2 runs (18 atoms, 48 k-points, bands at 4 k-points, spin-polarised): 4.2 to 4.6 h each on 32 vCPUs (AMD EPYC).", "PBEsol+U single point, 3 runs (18 atoms, 10 k-points, spin-polarised): 13 to 91 s each on 4 vCPUs, summing to 2.2 min.", "PBEsol+U search for the lowest filling of the orbitals (18 atoms, 10 k-points, spin-polarised, light settings): 3.4 min on 4 vCPUs (AMD EPYC).", "HSE06 single point with band energies, with its SCF unconverged, 4 runs (18 atoms, 48 k-points, bands at 4 k-points, spin-polarised): 3.3 to 8.9 min each on 32 vCPUs, summing to 24 min.", "Together these used 294 vCPU-hours."]}}